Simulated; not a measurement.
{"formula": "C12H19NO2", "space_group": "Cc", "property": "spin–orbit splittings at the band edges", "method": {"name": "r²SCAN with spin–orbit coupling", "program": "dft", "known_error": "In our tests on 11 semiconductors with no atom heavier than tellurium, r²SCAN's split-off energies were typically 5% under the measured ones (in Carrier and Wei, arXiv:cond-mat/0403409), while its gaps are usually too narrow, and its spin splittings have had only one test against measurement (Sakano et al., arXiv:1205.3005)."}, "notes": ["The bands, and so the gap, were made self-consistent with spin–orbit coupling, with no atom moved.", "Coordinates of k are in the reciprocal axes of the conventional cell.", "The remaining notes are on the crystal's structure and ground state.", "In a crystal of molecules, the gap in r²SCAN+rVV10 was typically 35 to 45% narrower than by G₀W₀ in our tests."], "values": {"r²SCAN_gap_without_the_coupling_eV": 5.28, "r²SCAN_gap_with_the_coupling_eV": 5.28, "valence_top_at": "near k = (1, 0.03, 0)", "conduction_bottom_at": "near k = (0, 0.61, 0)", "valence_spin_splitting_meV": 0, "valence_spin_splitting_coefficient_α_eV_Å": "under 0.05", "conduction_spin_splitting_meV": 0}, "structure": {"cell": {"a": 14.97, "b": 7.733, "c": 10.786, "beta": 127.61}, "sites": [["C", "4a", 0, 0.0255, 0], ["C", "4a", 0.0202, 0.2972, 0.8243], ["C", "4a", 0.1054, 0.1496, 0.9053], ["C", "4a", 0.1146, 0.0781, 0.0444], ["C", "4a", 0.2545, 0.4728, 0.7904], ["C", "4a", 0.271, 0.2815, 0.4497], ["C", "4a", 0.3362, 0.321, 0.8601], ["C", "4a", 0.3498, 0.1314, 0.5373], ["C", "4a", 0.4064, 0.2492, 0.2857], ["C", "4a", 0.4191, 0.3189, 0.4291], ["C", "4a", 0.4482, 0.3654, 0.8938], ["C", "4a", 0.4554, 0.1753, 0.5519], ["H", "4a", 0.0213, 0.2769, 0.1695], ["H", "4a", 0.0109, 0.011, 0.6067], ["H", "4a", 0.0081, 0.3337, 0.7169], ["H", "4a", 0.0544, 0.4118, 0.8994], ["H", "4a", 0.081, 0.2749, 0.4608], ["H", "4a", 0.082, 0.0442, 0.8228], ["H", "4a", 0.1514, 0.1765, 0.1365], ["H", "4a", 0.1716, 0.033, 0.5948], ["H", "4a", 0.1879, 0.1952, 0.9439], ["H", "4a", 0.1804, 0.4475, 0.7845], ["H", "4a", 0.2253, 0.5018, 0.171], ["H", "4a", 0.3072, 0.0145, 0.4682], ["H", "4a", 0.2976, 0.2105, 0.7806], ["H", "4a", 0.3662, 0.1135, 0.6499], ["H", "4a", 0.3543, 0.2822, 0.9711], ["H", "4a", 0.3515, 0.1354, 0.2419], ["H", "4a", 0.3635, 0.3458, 0.1918], ["H", "4a", 0.4339, 0.3906, 0.7824], ["H", "4a", 0.4889, 0.0627, 0.532], ["O", "4a", 0.019, 0.2813, 0.4677], ["O", "4a", 0.1837, 0.3139, 0.4341], ["N", "4a", 0.3097, 0.3747, 0.3864]], "relaxed_in": "r²SCAN+rVV10", "starting_structure": "a measured one from the Crystallography Open Database"}, "ground_state": {"method": "r²SCAN+rVV10", "program": "dft", "energy_above_hull_meV_per_atom": 91, "magnetic_order": "none"}, "notes_on_the_results": {"notes": ["Without the coupling, neither edge is a threefold level that lies clear of the other bands, so no split-off energy is given.", "Spins at the valence edge: the band's two branches lie within 1 meV of each other. Near the zone-boundary point k = (1, 0, 0) they have no splitting that is linear in k, or one with a coefficient under 0.05 eV Å.", "Spins at the conduction edge: the band's two branches lie within 1 meV of each other. The edge is a valley away from the k-points at which time reversal makes them meet, so it has no linear coefficient."]}, "run_times": {"this_property": ["r²SCAN single point, 2 runs (68 atoms): 9 s (24 k-points) and 22 s (96 k-points) on 16 vCPUs (AMD EPYC).", "r²SCAN single point with band energies, 2 runs (68 atoms, 24 k-points): 19 s (bands at 24 k-points) and 23 s (bands at 66 k-points) on 16 vCPUs (AMD EPYC).", "r²SCAN+SOC single point with band energies (68 atoms, 24 k-points, with a search for the band edges over many further k-points): 94 s on 16 vCPUs (AMD EPYC).", "Together these used 45 vCPU-minutes."]}}